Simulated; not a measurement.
{"formula": "CsNa2CuCl4", "space_group": "Cmcm", "property": "orbital make-up of the electronic states", "method": {"name": "r²SCAN+rVV10, with Löwdin's projections of the states", "program": "our DFT code", "known_error": "In our tests on 61 crystals, our DFT code and VASP agreed within 0.05 eV on a centre and 1 point on a share nine times in ten, but another choice of orbitals often changes a share by 10 to 60% of itself, and typically moves a centre by 0.1 eV, or by 0.3 for an early metal's d and 0.7 for a metal's p."}, "notes": ["Our DFT code projects the states on free atoms' orbitals, made orthogonal by Löwdin's method, and our own script averages over energy, so counts and shares are approximate.", "A shell's centre is the mean energy of the middle 80% of its filled states, over all its element's atoms, and its marks are the means around their 10% and 90% points. Its count includes its share of the bonds, so a formally empty shell has one too.", "Energies are from the valence-band top, and states are counted down to −12 eV, or −17 for Cs 5p and Cl 3p. A shell may have gaps between its marks, so its centre is a mean and needn't be a level. Weight in a distant band can pull a mark far out, and the centre too.", "The shares of the highest filled and the lowest empty state are means over any states that are degenerate with them. Those within 0.3 eV can differ, since a flatter band nearby can outweigh that state.", "The empty d shell of Cs isn't projected on, so the other atoms' shares take in part of that weight.", "These states are calculated without spin–orbit coupling, which would split Cs 5p.", "The remaining notes are on the crystal's structure and ground state.", "r²SCAN binds monovalent Cu in halides too weakly against divalent Cu and the metal, by 0.3 to 0.5 eV for each Cu atom in our tests against measurement. So it makes the real CuCl, CuBr and CuI unstable, and halides with less Cu too stable.", "r²SCAN+rVV10 puts Cu's and Ag's filled d levels too high, so such a compound's gap is typically 1 to 2 eV too narrow, and can close."], "caution": "Some of these results are doubtful; see the notes after them.", "structure": {"cell": {"a": 4.043, "b": 14.145, "c": 13.922}, "sites": [["Cs", "4c", 0, 0.1059, 0.25], ["Na", "8f", 0, 0.3716, 0.0499], ["Cu", "4c", 0, 0.8299, 0.25], ["Cl", "4a", 0, 0, 0], ["Cl", "4c", 0, 0.4145, 0.25], ["Cl", "8f", 0, 0.2551, 0.6099]], "relaxed_in": "r²SCAN+rVV10", "starting_structure": "a calculated one from the Alexandria database"}, "values": {"filled_shells": {"Cs 5p": {"electrons_per_atom": 6.0, "centre_eV": -8.34, "lower_mark_eV": -8.7, "upper_mark_eV": -7.6}, "Cu 3d": {"electrons_per_atom": 9.9, "centre_eV": -0.59, "lower_mark_eV": -2.8, "upper_mark_eV": -0.1}, "Cl 3p": {"electrons_per_atom": 5.7, "centre_eV": -3.56, "lower_mark_eV": -4.8, "upper_mark_eV": -2.3}}, "shares_within_0.3_eV_of_the_valence_band_top_percent": {"Cu 3d": 80, "Cl 3p": 17, "the rest": 2}, "shares_within_0.3_eV_of_the_conduction_band_bottom_percent": {"Cl 3p": 5, "the rest": 95}, "shares_of_the_highest_filled_state_percent": {"Cu 3d": 77, "Cl 3p": 19, "the rest": 4}, "shares_of_the_lowest_empty_state_percent": {"Cl 3p": 3, "the rest": 97}}, "ground_state": {"method": "r²SCAN+rVV10", "program": "our DFT code", "energy_above_hull_meV_per_atom": 30, "magnetic_order": "none"}, "notes_on_the_results": {"notes": ["The highest energy at which Cs 5p holds most of the states is −7.92 eV, and the next band begins 2.30 eV above that.", "The rest of the states lies in shells that aren't named, such as most elements' outer s, or in no orbital, as between the atoms. At the conduction-band bottom it is so large that the named shells are a poor description. Most metals' empty p shells aren't projected on, so their neighbours' counts and shares take in part of that weight."]}, "run_times": {"this_property": ["Our DFT code, r²SCAN+rVV10 single point with density of states (16 atoms, 147 k-points, 784-point k-mesh for the density of states): 72 s on 16 vCPUs (Intel Xeon)."]}}